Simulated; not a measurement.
{"formula": "Sr3Ga3Al", "space_group": "C2/m", "property": "surface energy and work function", "of": {"face": "(0 0 1)", "terminations": ["Sr, with Al at 0.21 Å beneath it as cut", "SrGa, with SrGa at 2.22 Å, SrGa at 4.45 Å and SrGa at 6.67 Å beneath it as cut"]}, "method": {"name": "r²SCAN on a slab", "program": "dft", "known_error": "In our r²SCAN tests, work functions were 0.2 eV too low on average and up to 0.7 (37 faces of 16 crystals), and five elements' mean surface energies within 21% of measurement; compounds' are untested."}, "notes": ["The surface stress is rough: in our test on one face of a metal, it went from 0.8 to 1.9 N/m with the mesh and the thickness.", "The cut breaks 11.1 Sr–Ga (3.38 to 3.41 Å), 11.1 Sr–Sr (3.99 to 4.02 Å), 7.4 Sr–Al (3.55 Å) and 3.7 Ga–Al (2.69 Å) bonds per nm², for the two new faces together.", "The slab's two sides differ, so its energy and stress are their means, and any pair of numbers is in the order of the terminations.", "The slab is bare and stoichiometric. A learned potential (PET-OMat) chose its cut and starting positions, from which r²SCAN relaxed it, with its middle held. A reconstruction may have been missed, and no other thickness was tried."], "values": {"mean_surface_energy_J_per_m2": 0.69, "work_function_eV": [2.52, 2.88], "mean_tensile_surface_stress_averaged_over_directions_N_per_m": 0.9, "outer_atoms_move_out_from_slab_middle_A": [{"Sr": 0.0}, {"Sr": 0.27, "Ga": -0.09}]}, "structure": {"cell": {"a": 11.397, "b": 4.762, "c": 15.466, "beta": 111.15}, "sites": [["Sr", "4i", 0.0333, 0, 0.3838], ["Sr", "4i", 0.1058, 0, 0.9215], ["Sr", "4i", 0.2501, 0, 0.2306], ["Ga", "4i", 0.3651, 0, 0.4647], ["Ga", "4i", 0.405, 0, 0.9234], ["Ga", "4i", 0.4471, 0, 0.7683], ["Al", "4i", 0.2598, 0, 0.6016]], "relaxed_in": "r²SCAN", "starting_structure": "a calculated one from the Alexandria database", "slab": {"atoms": 14, "thickness_A": 14.4, "surface_cell": {"a": 4.76, "b": 6.18, "gamma": 67.3}}}, "ground_state": {"method": "r²SCAN", "program": "dft", "energy_above_hull_meV_per_atom": 27, "magnetic_order": "none"}, "notes_on_the_results": {"notes": ["Another cut of this face gives 0.74 J/m², as the mean of its two sides.", "Another cut of this face gives 0.77 J/m²."]}, "run_times": {"this_property": ["The learned potential PET-OMat, first guess at the structure, which DFT may not use (14 atoms): 8 s on 4 vCPUs (Intel Xeon).", "The learned potential PET-OMat, screening and relaxations of candidate slabs, 3 runs (at most 112 atoms): from 37 s (1 face) to 6.2 min (16 faces) on 16 vCPUs, summing to 7.6 min.", "r²SCAN relaxation in a fixed cell, 5 runs (cell with vacuum): from 11 s (14 atoms, 64 k-points, 5 steps) to 84 s (70 atoms, 12 k-points, 6 steps) on 16 vCPUs, summing to 2.8 min.", "r²SCAN single point, 8 runs: from 11 s (14 atoms, 144 k-points, cell with vacuum) to 75 s (14 atoms, 560 k-points) on 16 vCPUs, summing to 4.2 min.", "Together these used 3.9 vCPU-hours.", "These runs were for 5 cuts of its faces together."]}}